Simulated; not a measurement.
{"formula": "Ba2Ag2HfSe5", "space_group": "C2/m", "property": "infrared spectrum", "method": {"name": "r²SCAN+rVV10, from the harmonic vibrations at Γ and the Born charges, with the response to a field in r²SCAN", "program": "dft", "known_error": "In our tests of r²SCAN on 200 measured infrared and Raman lines of 41 crystals, half of the frequencies were within 1.6% and nine in ten within 7%, soft ones worst, but no intensity was compared with a measurement."}, "notes": ["By symmetry, the optical modes are 8Ag + 4Bg, seen in Raman spectra alone; and 5Au + 10Bu, seen in infrared spectra alone.", "Only a few kinds of bond are examined in naming a mode's motion, so it may also stretch others.", "The lines are at their harmonic, transverse frequencies. Stability away from Γ wasn't calculated. Intensities are areas, averaged over directions and for a mole of the formula as it's written. A relative one has the largest as 100, and is null where symmetry forbids the line. Brackets give the direction of the field that is absorbed. Only the main shares of the kinetic energy are given.", "The values leave out spin–orbit coupling.", "The remaining notes are on the crystal's structure and ground state.", "r²SCAN+rVV10 puts Cu's and Ag's filled d levels too high, so such a compound's gap is typically 0.6 to 1.1 eV too narrow, and can close."], "caution": "Some of these results are doubtful; see the notes after them.", "values": {"infrared_active_lines": 15, "strongest_line_cm-1": 101, "its_intensity_km_per_mol": 634, "total_intensity_km_per_mol": 2708, "highest_polar_longitudinal_frequency_cm-1": 211, "lines": [{"frequency_cm-1": 22, "symmetry": "Bu (⊥ b)", "relative_intensity": 10, "raman_active": false, "kinetic_energy": "Ag 69%, Se 17%"}, {"frequency_cm-1": 41, "symmetry": "Au (∥ b)", "relative_intensity": 22, "raman_active": false, "kinetic_energy": "Hf 74%, Ag 16%"}, {"frequency_cm-1": 51, "symmetry": "Au (∥ b)", "relative_intensity": 3, "raman_active": false, "kinetic_energy": "Ag 43%, Ba 31%, Se 23%"}, {"frequency_cm-1": 56, "symmetry": "Bg", "relative_intensity": null, "raman_active": true, "kinetic_energy": "Ag 69%, Se 25%"}, {"frequency_cm-1": 59, "symmetry": "Bu (⊥ b)", "relative_intensity": 2, "raman_active": false, "kinetic_energy": "Ag 33%, Se 28%, Hf 20%"}, {"frequency_cm-1": 62, "symmetry": "Ag", "relative_intensity": null, "raman_active": true, "kinetic_energy": "Ag 71%, Se 19%"}, {"frequency_cm-1": 69, "symmetry": "Ag", "relative_intensity": null, "raman_active": true, "kinetic_energy": "Ba 67%, Ag 27%"}, {"frequency_cm-1": 86, "symmetry": "Bg", "relative_intensity": null, "raman_active": true, "kinetic_energy": "Ba 90%"}, {"frequency_cm-1": 87, "symmetry": "Bu (⊥ b)", "relative_intensity": 6, "raman_active": false, "kinetic_energy": "Se 46%, Hf 31%, Ba 17%"}, {"frequency_cm-1": 93, "symmetry": "Ag", "relative_intensity": null, "raman_active": true, "kinetic_energy": "Se 74%, Ag 16%"}, {"frequency_cm-1": 94, "symmetry": "Bu (⊥ b)", "relative_intensity": 33, "raman_active": false, "kinetic_energy": "Ba 62%, Se 29%"}, {"frequency_cm-1": 101, "symmetry": "Au (∥ b)", "relative_intensity": 100, "raman_active": false, "kinetic_energy": "Se 85%", "motion": "stretches Hf–Se"}, {"frequency_cm-1": 105, "symmetry": "Ag", "relative_intensity": null, "raman_active": true, "kinetic_energy": "Ag 47%, Ba 46%"}, {"frequency_cm-1": 116, "symmetry": "Bu (⊥ b)", "relative_intensity": 14, "raman_active": false, "kinetic_energy": "Se 65%, Ag 24%"}, {"frequency_cm-1": 118, "symmetry": "Ag", "relative_intensity": null, "raman_active": true, "kinetic_energy": "Ba 47%, Ag 34%, Se 19%"}, {"frequency_cm-1": 130, "symmetry": "Bu (⊥ b)", "relative_intensity": 54, "raman_active": false, "kinetic_energy": "Se 54%, Hf 30%"}, {"frequency_cm-1": 133, "symmetry": "Au (∥ b)", "relative_intensity": 40, "raman_active": false, "kinetic_energy": "Se 64%, Ba 35%"}, {"frequency_cm-1": 134, "symmetry": "Ag", "relative_intensity": null, "raman_active": true, "kinetic_energy": "Se 81%, Ba 16%"}, {"frequency_cm-1": 145, "symmetry": "Bg", "relative_intensity": null, "raman_active": true, "kinetic_energy": "Se 98%", "motion": "stretches Hf–Se"}, {"frequency_cm-1": 145, "symmetry": "Au (∥ b)", "relative_intensity": 1, "raman_active": false, "kinetic_energy": "Se 84%, Ag 16%", "motion": "stretches Ag–Se"}, {"frequency_cm-1": 151, "symmetry": "Bu (⊥ b)", "relative_intensity": 90, "raman_active": false, "kinetic_energy": "Se 67%, Hf 19%", "motion": "stretches Hf–Se"}, {"frequency_cm-1": 154, "symmetry": "Bg", "relative_intensity": null, "raman_active": true, "kinetic_energy": "Se 76%, Ag 22%", "motion": "stretches Ag–Se"}, {"frequency_cm-1": 157, "symmetry": "Bu (⊥ b)", "relative_intensity": 32, "raman_active": false, "kinetic_energy": "Se 73%, Hf 25%", "motion": "stretches Hf–Se"}, {"frequency_cm-1": 168, "symmetry": "Bu (⊥ b)", "relative_intensity": 10, "raman_active": false, "kinetic_energy": "Se 67%, Hf 24%", "motion": "stretches Hf–Se"}, {"frequency_cm-1": 177, "symmetry": "Ag", "relative_intensity": null, "raman_active": true, "kinetic_energy": "Se 99%", "motion": "stretches Hf–Se"}, {"frequency_cm-1": 184, "symmetry": "Bu (⊥ b)", "relative_intensity": 11, "raman_active": false, "kinetic_energy": "Se 80%, Ag 19%", "motion": "stretches Ag–Se"}, {"frequency_cm-1": 203, "symmetry": "Ag", "relative_intensity": null, "raman_active": true, "kinetic_energy": "Se 96%", "motion": "stretches Hf–Se and Ag–Se"}]}, "structure": {"cell": {"a": 13.475, "b": 4.13, "c": 10.857, "beta": 119.36}, "sites": [["Ag", "4i", 0.3406, 0, 0.5734], ["Ba", "4i", 0.1528, 0, 0.7421], ["Hf", "2a", 0, 0, 0], ["Se", "2d", 0, 0.5, 0.5], ["Se", "4i", 0.1587, 0, 0.272], ["Se", "4i", 0.3917, 0, 0.0482]], "relaxed_in": "r²SCAN+rVV10", "starting_structure": "a calculated one, made by putting other elements into a structure from the Materials Project or the Crystallography Open Database and relaxing it with the learned potential PET-OMat"}, "ground_state": {"method": "r²SCAN+rVV10", "program": "dft", "energy_above_hull_meV_per_atom": 30, "magnetic_order": "none"}, "notes_on_the_results": {"notes": ["The second strongest line, at 151 cm⁻¹, is 90% as strong as the strongest, so a small error could make them change places.", "The Born charges, as means over directions and each element's atoms, are 1.27 for Ag, 2.72 for Ba, 5.88 for Hf and −2.77 for Se. A line's dipole needn't follow from the mean Born charges, since their principal values run from 2.89 to 7.50 for Hf and from −4.68 to −1.62 for Se."]}, "run_times": {"this_property": ["r²SCAN+rVV10 finite-difference Γ-point phonons with their ground state, 2 runs (10 atoms): 2.1 min (108 k-points) and 6.7 min (400 k-points) on 16 vCPUs (AMD EPYC).", "r²SCAN DFPT permittivity and Born charges with their ground state (10 atoms, 108 k-points, 450-point k-mesh for the density and further k-points of its own for the field's response): 4.1 min on 16 vCPUs (AMD EPYC).", "Together these used 3.4 vCPU-hours."]}}